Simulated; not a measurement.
{"formula": "In2O3", "space_group": "Ia-3", "property": "point defect", "of": {"defect": "Mo on In's site", "site": ["In", "24d", 0.2839, 0, 0.25]}, "method": {"name": "HSE06 supercell at one k-point, with the atoms relaxed from where r²SCAN left them after a search in PBEsol, and corrected for its size, with r²SCAN's changes of energy in a larger supercell of 160 atoms", "program": "VASP 6.6.1, with our DFT code for the band gap and the permittivities, and pydefect 0.10.1 for the correction", "known_error": "This sort of defect wasn't checked systematically, but donors' levels deeper than 0.1 eV were 0.3 eV from measured ones on average, and anion vacancies' 0.5 eV; those tests had no larger supercell and no relaxation in the hybrid. This method failed a later check on impurities of many sorts, though it would have passed without the cases in Ge. It missed 11 of 52 measured levels, and we allowed at most a fifth. With each missed one put at a band edge, it was off by 17% of the gap on average, and a guess of mid-gap by 24%. That leaves out 54 more, which it hadn't settled or hadn't been run for. Of the 33 in hosts other than Ge it missed 2, and was off by 9%, against that guess's 24%."}, "notes": ["Where Mo has a partly filled d or f shell, its levels are less sure, since its starting structures and spins are r²SCAN's, and a hybrid too can misplace such a shell.", "Each charge's spin was chosen in PBEsol, at a k-point that splits degenerate levels, so a higher one may be the true one. Only the nearest neighbours are listed, so longer bonds may be left out. An element's sites are numbered in the order in which the structure lists them.", "The remaining notes are on the crystal's structure and ground state.", "The gap of an oxide of Zn, Cd, In or tetravalent Sn in r²SCAN is often half the real one."], "caution": "Some of these results are doubtful; see the notes after them.", "structure": {"cell": {"a": 10.158}, "sites": [["In", "8a", 0, 0, 0], ["In", "24d", 0.2839, 0, 0.25], ["O", "48e", 0.0954, 0.1402, 0.6321]], "relaxed_in": "r²SCAN", "starting_structure": "a measured one from the Crystallography Open Database"}, "values": {"host_band_gap_eV": 2.6, "stable_charges": [3, 2, 1, 0], "further_charges_may_be_stable": true, "transition_levels": [{"charges": "+3/+2", "above_valence_band_eV": 1.59, "below_conduction_band_eV": 1.0}, {"charges": "+2/+1", "above_valence_band_eV": null, "below_conduction_band_eV": null}, {"charges": "+1/0", "above_valence_band_eV": null, "below_conduction_band_eV": null}], "capture_of_a_carrier": {"charge_before": 2, "captures": "hole", "zero_phonon_line_eV": 1.59, "relaxation_energy_eV": 0.96, "mean_phonon_energy_meV": 72, "huang_rhys_factor": 13.4, "classical_barrier_to_nonradiative_capture_eV": 0.1, "emission_peak_if_radiative_eV": null, "emission_width_at_300_K_eV": null}}, "ground_state": {"method": "r²SCAN", "program": "our DFT code", "energy_above_hull_meV_per_atom": 0, "magnetic_order": "none"}, "notes_on_the_results": {"notes": ["Charges from +3 to −1 were calculated, in a supercell of 80 atoms whose images lie 10.2 Å apart. There, at one mean-value k-point, away from Γ, VASP relaxed 39 defect structures with PBEsol, and then, with r²SCAN, the best at each charge that the defect held. A relaxation stops, often at its first step in the second functional, once it is predicted to gain under 4 meV more in the first or 8 meV in the second, and that gain is counted. One that runs out of steps may have up to 50 meV left. The size correction (after Kumagai and Oba) uses a static permittivity of 10.5. Each of two sites of In had its own search through the charges. The numbers here are for the site In2, on which the defect costs least in PBEsol at a charge of +3.", "VASP then relaxed the perfect cell and four of the defect's structures in HSE06, on the same lattice. The perfect cell's atoms hardly moved. The valence-band top is the perfect cell's highest level, moved by r²SCAN's step from its k-point to the true top, and the gap of 2.6 eV is HSE06's by our DFT code.", "A carrier that is widely spread in r²SCAN isn't shown to be localised in the hybrid. In so small a cell its exchange with itself and the size correction then make its level too deep, so that isn't settled.", "With r²SCAN, VASP also relaxed the states that are stable or nearly so in a larger supercell, of 160 atoms whose images lie 14.4 Å apart, and corrected them likewise. That changed their energies by −0.03 eV at +3 and −0.04 eV at +2. HSE06 wasn't run in that cell, and its energies at those charges are given the same changes.", "As the Fermi level rises through the gap, the defect's charge goes from +3 to +2, then +1, then 0. (+3/+2) lies 1.59 eV above the valence-band top and 1.00 eV below the conduction-band bottom. (+2/+1) isn't settled, and came out 2.26 eV above the valence-band top and 0.33 eV below the conduction-band bottom. (+1/0) isn't settled: at a charge of 0, a further electron may well be held like the one before it, but this method can't show by how much. It isn't known whether the defect can turn negative.", "Counting from the valence-band top, the study from r²SCAN's energies, in the same gap, has (+3/+2) at 1.76 eV; (+2/+1) not settled; (+1/0) not settled. Not all of that study's levels are settled.", "At a charge of +3, it has 6 O at 1.83 to 2.15 Å, where In had 6 O at 2.14 to 2.22 Å. At a charge of +2, with one unpaired electron and 87% of the atoms' spin on one Mo, it has 6 O at 1.88 to 2.18 Å, where In had 6 O at 2.14 to 2.22 Å. At a charge of +1, with two unpaired electrons and 91% of the atoms' spin on one Mo, it has 6 O at 2.00 to 2.17 Å, where In had 6 O at 2.14 to 2.22 Å.", "The defect's own relaxation in HSE06 gained 0.06 eV at +3, 0.03 eV at +2 and 0.55 eV at +1.", "At a charge of +2 the defect can capture a hole from the valence-band top, which frees 1.59 eV. The atoms then move, by 1.8 amu^½ Å in mass-weighted distance, and give 0.96 eV to phonons, so the emission peaks at 0.63 eV. Of that relaxation, 0.36 eV is the correction for the cell's size, mostly for the ions' polarisation beyond it. The motion and its forces are only those within the cell. By the forces that set off that motion, the phonons' mean energy is 72 meV, and so the Huang–Rhys factor is 13. That makes the band 0.62 eV wide at half its height in the cold, and 0.66 eV at 300 K. The two states' parabolas cross 0.10 eV up, which is the classical barrier to capture without light. Any error in HSE06's gap passes into these energies. Stiff modes rule the phonons' mean energy, so the Huang–Rhys factor is a lower bound. By these energies so much of what the capture frees goes to phonons that it would hardly give light, so its peak and width are only for information. In our one test, HSE06 put the emission of C in GaN 0.6 eV too low.", "The levels on the other site are only for information, and are from r²SCAN's energies in the first supercell, counted from HSE06's valence-band top. On In1 it costs 0.50 eV more in mid-gap, and has (+3/+2) at 1.63 eV; (+2/+1) at 2.20 eV; (+1/0) not settled. So a lower state on another site may have been missed.", "HSE06 often makes so wide a gap too narrow, by a few tenths of an eV or, in the widest, by over 2 eV, so levels may lie further from one edge or both than is given, and one just inside the true gap may be missed."]}, "run_times": {"this_property": ["Our DFT code, r²SCAN single point (40 atoms, 3×3×3 k-mesh): 7 s on 4 vCPUs (AMD EPYC).", "Our DFT code, HSE06 single point with band energies (40 atoms, 3×3×3 k-mesh, bands at 4 k-points): 1.7 min on 32 vCPUs (AMD EPYC).", "Our DFT code, r²SCAN single point with band energies (40 atoms, 32 k-points, bands at 4 k-points): 18 s on 4 vCPUs (AMD EPYC).", "Our DFT code, r²SCAN DFPT Γ-point phonons, permittivity and Born charges with their ground state (40 atoms, 3×3×3 k-mesh, 3×3×3 k-mesh for the density and further k-points of its own for the field's response): 2.6 min on 16 vCPUs (AMD EPYC).", "pydefect, finite-size charge corrections, 48 runs: 2 to 3 s each on 4 vCPUs, summing to 1.7 min.", "Its runs, timed or not, include those on the perfect crystal, and the semilocal search for the defect's structures."]}}